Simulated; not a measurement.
{"formula": "Na2YHgF8", "space_group": "P-1", "property": "magnetic ground state among collinear orders", "method": {"name": "r²SCAN", "program": "dft", "known_error": "On insulators without a U in our tests, it told rightly whether a magnet has a net moment or is an antiferromagnet in 124 of 135, missed measured ordered moments by 0.4 μB on average, and gave an order to 9 of 22 that really have none. Its competing phases and elements may have used any of our builds. Put on one zero, their energies agreed within 0.13 meV per atom in nine of ten, but about one magnetic run in fifty ended in another state."}, "notes": ["The moments are spins alone, and a site's is that within a sphere whose radius is about 0.4 of its atom's shortest bond.", "A label such as F2 counts that element's sites, in the structure's order.", "The values with spin–orbit coupling rest on a further run, with no atom moved and the spins started along c. All the others leave it out."], "caution": "Some of these results are doubtful; see the notes after them.", "values": {"magnetic_order": "antiferromagnetic", "kind_of_order_is_decided_in_this_method": false, "net_moment_μB_per_formula_unit": 0.0, "site_moments_μB": {"Hg": [0.32, -0.32], "F2": [0.16, -0.16], "F3": [0.17, -0.17]}, "with_spin_orbit": {"sizes_of_spin_moments_μB": {"Hg": 0.32, "F": {"from": 0.0, "to": 0.16}}}, "without_it_on_the_same_k_points": {"sizes_of_spin_moments_μB": {"Hg": 0.32, "F": {"from": 0.0, "to": 0.17}}}, "list_of_orders": [{"order": "the ground state's order (spins opposed in none of the Hg–Hg pairs at 3.81 Å, all at 5.43 Å and all at 7.74 Å)", "energy_meV_per_magnetic_atom": -0.3}, {"order": "spins opposed in none of the Hg–Hg pairs at 3.81 Å, all at 5.43 Å and none at 7.74 Å", "energy_meV_per_magnetic_atom": -0.3}, {"order": "spins opposed in none of the Hg–Hg pairs at 3.81 Å, none at 5.43 Å and all at 7.74 Å", "energy_meV_per_magnetic_atom": 0.0}, {"order": "parallel spins", "energy_meV_per_magnetic_atom": 0}, {"order": "spins opposed in all of the Hg–Hg pairs at 3.81 Å, none at 5.43 Å and all at 7.74 Å", "energy_meV_per_magnetic_atom": 0.9}]}, "structure": {"cell": {"a": 3.815, "b": 5.432, "c": 7.742, "alpha": 86.8, "beta": 90.1, "gamma": 87.43}, "sites": [["Na", "2i", 0.4987, 0.503, 0.2469], ["Y", "1a", 0, 0, 0], ["Hg", "1b", 0, 0, 0.5], ["F", "2i", 0.0205, 0.2621, 0.7741], ["F", "2i", 0.0334, 0.2091, 0.2623], ["F", "2i", 0.4381, 0.7593, 0.4887], ["F", "2i", 0.4983, 0.7703, 0.9759]], "relaxed_in": "r²SCAN", "starting_structure": "a calculated one from the Alexandria database"}, "ground_state": {"method": "r²SCAN", "program": "dft", "energy_above_hull_meV_per_atom": 47}, "notes_on_the_results": {"notes": ["By their coarse meshes of k-points, the list's energies can be several meV off.", "The magnetic order is undecided, since the lowest states are too close to rank with confidence. One of them has a net moment of 1.0 μB per formula unit, and the values are for another. Spins are parallel out to 3.81 Å, and opposed in all of the Hg–Hg pairs at 5.43 Å and in all at 6.50 Å. The spins form alternating (011) layers, 4.6 Å apart.", "This is the lowest state found from nine collinear starts. The list's distances and energies, per Hg, are from rougher runs with fewer k-points, on the structure relaxed from parallel spins. With the full k-points, and relaxed only where that promised a gain, this state lies 0.3 meV per Hg below parallel spins. Relaxing this order promised next to no gain, so its structure is the one to which the parallel start relaxed. The gap depends on the order: in r²SCAN and on the same k-points, another state, with a net moment of 1.0 μB per formula unit, has a gap that is 0.10 eV narrower. The list leaves out further states, from +1.0 up.", "At its size, the gap in r²SCAN is typically 20 to 40% too narrow, by our tests, and can be under half the real one."]}}